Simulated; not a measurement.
{"material": "amorphous Si₅₆Al₃₈Ca₆ oxide", "nominal_atomic_percent": {"Al": 13.82, "Ca": 2.18, "O": 63.64, "Si": 20.36}, "how_its_cells_were_made": "The learned potential PET-MAD-S 1.6 cooled 6 melts of about 101 atoms (starting temperature 4000 to 4200 K) at 87 to 93 K/ps, with its pressure corrected to DFT's, to 45% of their starting temperature, and then to 300 K in a few ps. VASP, in r²SCAN+rVV10 without spin, then relaxed each glass's atoms and volume at 0 K. Springs kept the hot anions from pairing. So fast a quench leaves more disorder than a real glass has, and the composition may really crystallise or unmix.", "cell": "Number 4 of 6. One cell's values scatter about the glass's.", "atoms_in_the_cell": {"Al": 14, "Ca": 2, "O": 65, "Si": 21}, "structure": {"method": "A learned potential's quench, last relaxed in r²SCAN+rVV10 by our DFT code.", "cubic_cell_side_angstrom": 11.34, "positions_angstrom": {"Al": [[10.04, 11.3, 10.68], [10.07, 1.0, 7.83], [7.58, 10.45, 9.0], [2.22, 2.92, 5.35], [6.57, 4.79, 8.6], [0.17, 5.05, 4.16], [4.07, 8.31, 2.86], [3.82, 5.66, 9.63], [1.63, 5.79, 1.93], [7.72, 7.73, 7.86], [3.16, 1.78, 9.73], [10.98, 8.98, 6.03], [5.98, 0.33, 5.39], [4.5, 10.44, 9.7]], "Ca": [[1.2, 4.96, 7.49], [1.62, 10.14, 8.5]], "O": [[6.71, 6.45, 8.34], [10.84, 9.85, 10.11], [0.94, 10.19, 5.86], [8.69, 8.56, 9.15], [1.52, 1.37, 5.21], [6.71, 9.22, 7.75], [9.47, 2.56, 7.43], [9.99, 5.12, 7.18], [1.97, 2.39, 1.66], [4.47, 2.13, 8.67], [10.58, 1.4, 9.74], [0.97, 4.13, 5.37], [8.13, 4.18, 8.99], [5.09, 5.51, 5.44], [10.87, 3.95, 9.15], [3.73, 0.48, 1.67], [11.04, 7.2, 9.67], [11.04, 8.88, 7.77], [3.18, 5.11, 1.61], [3.48, 2.93, 4.18], [7.75, 4.95, 5.78], [5.02, 9.75, 2.81], [9.55, 9.57, 5.26], [0.53, 7.6, 5.52], [5.06, 6.9, 2.38], [10.27, 0.66, 5.78], [5.23, 4.4, 9.81], [3.03, 8.27, 4.25], [3.98, 2.59, 11.24], [1.68, 2.64, 9.68], [2.02, 5.69, 9.62], [6.63, 2.37, 11.11], [2.89, 8.12, 1.54], [4.09, 5.83, 7.97], [4.93, 7.83, 6.43], [5.87, 3.8, 7.14], [4.03, 9.54, 8.22], [0.52, 4.41, 2.49], [5.08, 1.67, 6.07], [3.12, 3.33, 6.83], [5.66, 4.71, 0.87], [5.14, 10.31, 5.91], [4.81, 2.73, 2.16], [6.17, 3.39, 4.38], [5.4, 0.87, 3.7], [8.96, 11.12, 8.26], [2.67, 6.38, 5.99], [2.11, 8.15, 10.32], [8.24, 0.03, 10.76], [10.79, 2.1, 2.68], [6.29, 0.17, 1.24], [4.44, 9.31, 11.02], [1.4, 6.31, 3.61], [8.45, 1.63, 1.47], [4.18, 6.65, 11.12], [11.25, 3.14, 0.27], [9.97, 5.66, 4.59], [7.67, 0.23, 5.37], [10.57, 0.16, 0.98], [3.04, 0.09, 9.86], [9.35, 0.02, 3.37], [6.06, 11.09, 9.48], [0.82, 6.39, 0.57], [0.52, 0.69, 7.63], [8.75, 7.28, 6.51]], "Si": [[5.18, 9.28, 7.1], [10.33, 8.63, 9.19], [5.12, 11.23, 2.3], [3.51, 2.06, 1.45], [0.45, 2.95, 1.76], [0.13, 2.73, 10.06], [4.57, 5.84, 1.31], [9.13, 5.83, 5.95], [6.27, 4.44, 5.61], [4.94, 2.52, 3.79], [0.57, 0.4, 6.01], [1.93, 7.3, 4.83], [9.78, 0.93, 2.13], [4.23, 6.41, 6.49], [5.47, 3.46, 11.18], [9.5, 3.93, 8.21], [9.14, 11.08, 4.95], [4.55, 2.67, 7.19], [7.38, 1.02, 0.41], [3.38, 8.21, 0.02], [1.09, 6.82, 10.41]]}}, "density": {"method": "The volume that VASP's r²SCAN+rVV10 gave after the learned potential's quench.", "known_error": "It was 4% from the measured density (root mean square) in 45 oxide glasses and dense films.", "g_per_cm3": 2.38}, "thermal_conductivity": {"method": "Calculated by the harmonic theory of Allen and Feldman, in r²SCAN+rVV10 without spin, by our plane-wave PAW DFT code. That relaxed the cell's atoms again at its volume, to 0.003 eV/Å, and found its force constants by perturbation theory, at 500 eV and Γ. They were interpolated to 4×4×4 wavevectors, with the long-ranged forces of the Born charges. A mode's diffusivity sums its couplings to the others by the heat flux, and we gave that sum's delta function a Gaussian's standard deviation of 1.4 meV, which is four spacings of the lower half of the modes. The modes have Bose–Einstein statistics, and the structure is frozen at every temperature. Anharmonicity, the long free paths of sound waves, any electrons' heat and a film's interfaces are left out.", "known_error": "It usually reads low, and it failed its check on films. For about 55 bulk oxide glasses at room temperature, it gave a median 0.8 of the measured value, and 0.65 to 1.1 for eight in ten. About a quarter of those were measured as diffusivities, which we multiplied by our own heat capacities. For 19 oxide and nitride films the median was 0.8 too, but that range was 0.5 to 1.6, and it predicted the changes between one laboratory's films no better than assuming none. In–Zn and In–Ga–Zn oxides read 0.45 to 0.75, and no oxide of Hf or Zr could be checked. Other temperatures are nearly unchecked, and the cold values can be much lower still, as Si₃N₄'s was at 100 K.", "at_300_k_w_per_m_k": 0.916, "along_x_y_and_z_at_300_k_w_per_m_k": [0.961, 0.904, 0.882], "by_temperature_w_per_m_k": {"100 K": 0.441, "150 K": 0.624, "200 K": 0.752, "250 K": 0.846, "300 K": 0.916, "400 K": 1.01, "500 K": 1.07, "600 K": 1.11}}, "dielectric_response": {"method": "Perturbation theory in r²SCAN+rVV10 by our DFT code, on a shifted 2×2×2 mesh, with the ions' part from the harmonic modes at Γ. One soft mode can dominate that part in a cell.", "known_error": "These weren't themselves checked against measurements. In 356 oxide cells both constants were a median 2% above those of a method in VASP, whose static constant erred by about 25% against measured oxides. That one was 1.6 to 1.8 times too high for five of nine films with much La or Zr, and only 0.4 to 0.6 of the four highest measured constants, those of Nb₂O₅, SrTa₂O₆, LaLuO₃ and a bismuth borate.", "electronic_dielectric_constant": 2.29, "static_dielectric_constant": 5.68, "mean_born_charges_e": {"Al": 2.65, "Ca": 2.34, "O": -1.66, "Si": 3.15}}, "run_times": ["r²SCAN+rVV10 relaxation, perturbation theory with a field and Allen–Feldman sums in our DFT code (102 atoms): 409 s on 16 vCPUs (AMD EPYC)."]}